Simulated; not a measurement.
{"formula": "Cu2ZnSi0.75Ge0.25S4", "space_group": "Pmn2_1", "property": "random alloy", "of": {"alloy": "Cu2ZnSi1-xGexS4", "x": 0.25}, "method": {"name": "r²SCAN on a special quasirandom cell of 128 atoms, at 0 K and without the entropy of mixing; the gap is HSE06's without spin–orbit coupling, self-consistent on one k-point, plus what a dense mesh adds in the end members, and with degenerate band edges averaged", "program": "The DFT code, and icet 4.0 for the arrangement", "known_error": "In our tests on 80 compounds of Cu or Ag, HSE06 missed the measured gap by 0.35 eV on average, and was usually too narrow."}, "notes": ["A point with no name holds a band edge of an end member, and in the alloy may lie on a valley's slope.", "In our tests two codes' mixing energies differed by up to 1.3 meV per atom, which here would be 0.06 eV in the interaction parameter.", "The cell holds only 4 Ge atoms, so it is a rough stand-in for a random alloy, above all for the bowing.", "The distances are means over each shared site's 4 nearest atoms.", "Coordinates of k are in the reciprocal axes of the conventional cell."], "structure": {"cell": {"a": 7.34, "b": 6.426, "c": 6.13}, "sites": [["Cu", "4b", 0.2484, 0.1713, 0], ["Zn", "2a", 0, 0.3471, 0.4909], [{"Si": 0.75, "Ge": 0.25}, "2a", 0, 0.6693, 0.9902], ["S", "2a", 0, 0.3515, 0.8733], ["S", "2a", 0, 0.6799, 0.3444], ["S", "4b", 0.2388, 0.8348, 0.8704]], "relaxed_in": "r²SCAN", "starting_structure": "one between the relaxed Cu2ZnSiS4 and Cu2ZnGeS4, both begun in the structure of Cu2ZnSiS4, which is a measured one from the Crystallography Open Database"}, "values": {"band_gap_eV": 2.31, "band_gap_with_spin_orbit_eV": 2.31, "gap_type": "direct", "valence_top_at": "Γ", "conduction_bottom_at": "Γ", "gaps_to_the_conduction_edge_at_other_points_eV": {"near k = (0, 0, 0.4)": 2.53, "near k = (0, 0.5, 0.34)": 2.59}, "bowing_at_this_x_eV": 0.75, "end_members_gaps_in_this_structure_eV": {"Cu2ZnSiS4": 2.67, "Cu2ZnGeS4": 1.78}, "mixing_energy_meV_per_atom": 0.6, "interaction_parameter_eV_per_shared_site": 0.027, "formation_energy_eV_per_atom": -0.648, "density_g_per_cm3": 4.13, "volume_Å3_per_atom": 18.07, "volume_above_vegards_law_percent": 0.0, "mean_nearest_neighbour_distances_Å": {"Si–S": 2.15, "Ge–S": 2.24}}, "ground_state": {"method": "r²SCAN", "program": "dft", "energy_above_hull_meV_per_atom": 4}, "notes_on_the_results": {"notes": ["Among measured and predicted phases the hull is of Cu2ZnSiS4 (Pc) and Cu2ZnGeS4 (I-4), and lies 3 meV per atom below the end members in this structure, from which the mixing energy is taken.", "The structure is the supercell's average, in Cu2ZnSiS4's symmetry, and the atoms lie up to 0.08 Å from its sites. A learned potential took the relaxation's first steps, and DFT finished it.", "The formation energy is relative to fcc Cu, hcp Zn, diamond Ge, diamond Si and orthorhombic S₈."]}, "run_times": {"this_property": ["r²SCAN single point, 2 runs (16 atoms): 17 s (150 k-points) and 30 s (36 k-points, spin-polarised) on 4 vCPUs (AMD EPYC).", "r²SCAN relaxation (16 atoms, 36 k-points, 4 steps): 11 s on 4 vCPUs (AMD EPYC).", "r²SCAN single point with band energies (16 atoms, 36 k-points, bands at 72 k-points): 8 s on 16 vCPUs (AMD EPYC).", "r²SCAN single point with band energies (16 atoms, 36 k-points, bands at 4 k-points): 16 s on 4 vCPUs (AMD EPYC).", "The learned potential PET-MAD, first guess at the structure, which DFT may not use (16 atoms): 13 s on 4 vCPUs (AMD EPYC).", "r²SCAN single point, 5 runs (16 atoms): from 23 s (64 k-points) to 36 s (192 k-points) on 4 vCPUs (AMD EPYC), summing to 2.3 min.", "r²SCAN relaxation, 2 runs: 15 s (16 atoms, 72 k-points, 5 steps) and 2.1 min (128 atoms, 2×2×2 k-mesh, 4 steps) on 16 vCPUs (AMD EPYC).", "r²SCAN single point with band energies, 2 runs: 25 s (16 atoms, 96 k-points, bands at 95 k-points) and 39 s (128 atoms, 1 k-point, bands at 3 k-points) on 16 vCPUs (AMD EPYC).", "r²SCAN single point with band energies, 3 runs (16 atoms): from 9 s (8 k-points, bands at 3 k-points) to 22 s (96 k-points, bands at 4 k-points) on 4 vCPUs (AMD EPYC), summing to 41 s.", "The learned potential PET-MAD, relaxations of the shaken end members, with the choice of their supercell (128 atoms): 53 s on 4 vCPUs (AMD EPYC).", "HSE06 single point with band energies, 4 runs (16 atoms, bands at 3 k-points): from 32 s (8 k-points) to 40 s (36 k-points) on 16 vCPUs, summing to 2.5 min.", "icet and the learned potential PET-MAD, search for a special quasirandom structure, and its relaxation to start DFT from (128 atoms): 42 s on 4 vCPUs (AMD EPYC).", "r²SCAN+SOC single point with band energies, 2 runs (16 atoms, 8 k-points, bands at 3 k-points): 31 to 34 s each on 4 vCPUs (AMD EPYC).", "HSE06 single point with unfolded bands (128 atoms, 1 k-point, bands at 3 k-points): 42 min on 32 vCPUs (AMD EPYC).", "Together these used 24 vCPU-hours.", "Its runs, timed or not, include those on its pure end members."]}}